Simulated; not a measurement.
{"formula": "YZr3Al8", "space_group": "R3m", "property": "Bader charges", "method": {"name": "r²SCAN, with Bader's analysis of the density", "program": "our DFT code", "known_error": "In our tests on over 100 crystals, our DFT code's and VASP's mean charges of an element differed by 0.01 e in the median, and by about 0.3 e at most, in perchlorates, where our DFT code's match a calculation with all the electrons."}, "notes": ["Sites are numbered by element in the order of the structure's list, and are given only where an element's atoms differ by 0.05 e or more.", "A Bader charge is not an oxidation state: in a salt it's usually smaller, and in an alloy it also counts how the atoms share the space.", "Our own script averages the atoms' charges, and gives any maximum of the density on a bond between two like atoms of a non-metal or metalloid to those atoms.", "Electrons between the atoms, as in an electride, count as an atom's unless the density has a maximum there."], "caution": "The crystal's structure or ground state is in some doubt; see the notes after the results.", "structure": {"cell": {"a": 5.362, "c": 26.325}, "sites": [["Y", "3a", 0, 0, 0], ["Zr", "3a", 0, 0, 0.1264], ["Zr", "3a", 0, 0, 0.5005], ["Zr", "3a", 0, 0, 0.6232], ["Al", "3a", 0, 0, 0.3122], ["Al", "3a", 0, 0, 0.8128], ["Al", "9b", 0.1663, 0.8337, 0.3976], ["Al", "9b", 0.1676, 0.8324, 0.8945]], "relaxed_in": "r²SCAN", "starting_structure": "a calculated one, made by putting other elements into a structure from the Materials Project or the Crystallography Open Database and relaxing it with the learned potential PET-OMat"}, "values": {"mean_charges_e": {"Y": 1.36, "Zr": 0.95, "Al": -0.53}, "charges_of_unlike_sites_e": {"Zr1": 0.96, "Zr2": 0.98, "Zr3": 0.91, "Al1": -0.57, "Al2": -0.51, "Al3": -0.54, "Al4": -0.51}, "mean_basin_volumes_Å3": {"Y": 15.9, "Zr": 18.0, "Al": 18.6}}, "ground_state": {"method": "r²SCAN", "program": "our DFT code", "energy_above_hull_meV_per_atom": 22, "magnetic_order": "ferromagnetic", "kind_of_order_is_decided_in_this_method": false}, "notes_on_the_results": {"notes": ["The remaining notes are on the crystal's structure and ground state.", "The magnetic order is undecided, since the lowest states are too close to rank with confidence. DFT often gives a metal weak moments that the real one lacks, so this one's may not be real."]}, "run_times": {"this_property": ["Our DFT code, r²SCAN single point with Bader charges (12 atoms, 500 k-points, spin-polarised): 34 s on 16 vCPUs (AMD EPYC)."]}}